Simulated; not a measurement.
{"material": "Si₀.₈₁₂₅Ge₀.₁₈₇₅/Si on Si₀.₇₅Ge₀.₂₅(001)", "family": "junctions of silicon, germanium and tin", "design": {"substrate": "Si0.75Ge0.25", "face": "001", "first": "Si0.8125Ge0.1875", "second": "Si"}, "junction": "Si₀.₈₁₂₅Ge₀.₁₈₇₅/Si on Si₀.₇₅Ge₀.₂₅(001)", "substrate": "Si0.75Ge0.25", "face": "001", "method": "VASP. Each layer is strained to the substrate's lattice and relaxed in r²SCAN+rVV10. Its band edges are HSE06's, plus the shift that spin–orbit coupling gives the valence edge in r²SCAN. A superlattice of the two, relaxed in r²SCAN, lines them up. An alloy's conduction edge is the centre of its lowest unfolded valley. Its valence edge comes from the centre of its cell's three top levels, split again by the standard three-band formula, with its parents' calculated splitting under this strain and the cell's own strength of spin–orbit coupling.", "check_against_measurements": {"summary": "Against 19 measured junctions on (001), the barrier for holes missed by 0.10 eV on average, which passed narrowly. Most were measured by only one laboratory each, 17 have pure silicon as one side, and only three differ in tin, by up to 10%. The four barriers for electrons all join silicon to alloys with at most 35% germanium, so those in germanium-rich or tin alloys are unchecked, as are junctions of germanium with its tin alloys, the (110) face and the gaps.", "properties": {"barrier for holes": {"bar": "met", "least_change_taken_as_resolved": "0.2 eV"}, "barrier for electrons": {"bar": "missed, with only four measured junctions against the six needed, though those were 0.05 eV off on average", "least_change_taken_as_resolved": "0.2 eV"}}}, "limits": "The atoms are at rest and the interfaces abrupt. Each layer is taken as coherent and uniform, whether or not it could be grown so. This method's gaps are mostly too small, by up to about 0.3 eV in cubic III–V compounds, 0.5 in cubic II–VI ones and 0.9 in ZnO, so it can close a narrow gap that is really open. Against the centre of the top levels in cells of 256 atoms, in r²SCAN without spin–orbit coupling, an alloy's valence edge was mostly within 0.04 eV, but up to 0.12 too low in alloys of very unlike anions, whose highest, partly localised level lay up to 0.18 above it. The small cell also mixes the valleys, so the conduction edge can lie 0.3 eV above the cell's lowest level, and is then uncertain by about 0.1.", "definition": "A barrier is the step in energy that a carrier meets in passing from the first layer into the second, as the mean of the superlattice's two interfaces. For electrons it is the second layer's conduction edge less the first's, and for holes the first layer's valence edge less the second's.", "barriers_eV": {"HSE06": {"electrons": -0.144, "holes": 0.077}, "HSE06 with spin–orbit coupling": {"electrons": -0.144, "holes": 0.098}}, "alignment_as_calculated": "of type II, with electrons in the second layer and holes in the first, whose edges lie 0.86 eV apart, though its smaller barrier is near enough to zero for the method's error to change the type", "first_layer": {"material": "Si0.8125Ge0.1875", "cell": "one special quasirandom structure of 32 atoms", "unstrained_a_by_Vegards_law_A": 5.473, "mean_strain_in_plane_percent": 0.24, "strain_along_growth_axis_percent": -0.35, "mean_tensile_stress_in_plane_GPa": 0.6, "mean_bond_lengths_A": {"Ge–Ge": 2.434, "Si–Ge": 2.391, "Si–Si": 2.359}, "band_gap_eV": {"HSE06": 1.032, "HSE06 with spin–orbit coupling": 1.007}, "HSE06_valleys_above_conduction_edge_eV": {"Δ": [0.07, 0.07, 0.0], "X": [0.16, 0.16, 0.12], "L": [0.88, 0.87, 0.87, 0.88], "Γ": [2.14]}, "splitting_of_top_two_valence_bands_from_its_parents_under_this_strain_eV": 0.022, "small_cells_own_highest_level_above_the_valence_edge_eV": 0.002, "structure_before_relaxing": {"cell_A": [[7.758, 0.0, 0.0], [0.0, 7.758, 0.0], [0.0, 0.0, 10.922]], "symbols": ["Si", "Si", "Si", "Si", "Si", "Si", "Ge", "Si", "Si", "Ge", "Si", "Si", "Si", "Si", "Si", "Si", "Si", "Ge", "Ge", "Si", "Si", "Si", "Si", "Ge", "Si", "Si", "Si", "Si", "Si", "Si", "Si", "Ge"], "positions_A": [[0.0, 0.0, 0.683], [1.94, 0.0, 2.048], [1.94, 1.94, 3.413], [0.0, 1.94, 4.778], [0.0, 0.0, 6.143], [1.94, 0.0, 7.509], [1.94, 1.94, 8.874], [0.0, 1.94, 10.239], [0.0, 3.879, 0.683], [1.94, 3.879, 2.048], [1.94, 5.819, 3.413], [0.0, 5.819, 4.778], [0.0, 3.879, 6.143], [1.94, 3.879, 7.509], [1.94, 5.819, 8.874], [0.0, 5.819, 10.239], [3.879, 0.0, 0.683], [5.819, 0.0, 2.048], [5.819, 1.94, 3.413], [3.879, 1.94, 4.778], [3.879, 0.0, 6.143], [5.819, 0.0, 7.509], [5.819, 1.94, 8.874], [3.879, 1.94, 10.239], [3.879, 3.879, 0.683], [5.819, 3.879, 2.048], [5.819, 5.819, 3.413], [3.879, 5.819, 4.778], [3.879, 3.879, 6.143], [5.819, 3.879, 7.509], [5.819, 5.819, 8.874], [3.879, 5.819, 10.239]]}, "structure_after_relaxing": {"cell_A": [[7.758, 0.0, 0.0], [0.0, 7.758, 0.0], [0.0, 0.0, 10.908]], "symbols": ["Si", "Si", "Si", "Si", "Si", "Si", "Ge", "Si", "Si", "Ge", "Si", "Si", "Si", "Si", "Si", "Si", "Si", "Ge", "Ge", "Si", "Si", "Si", "Si", "Ge", "Si", "Si", "Si", "Si", "Si", "Si", "Si", "Ge"], "positions_A": [[0.023, -0.006, 0.662], [1.932, -0.001, 2.056], [1.936, 1.916, 3.433], [0.024, 1.939, 4.801], [-0.003, -0.007, 6.13], [1.933, -0.028, 7.475], [1.914, 1.944, 8.838], [-0.024, 1.94, 10.235], [-0.023, 3.887, 0.662], [1.933, 3.879, 2.056], [1.936, 5.842, 3.432], [-0.003, 5.818, 4.776], [0.005, 3.885, 6.13], [1.933, 3.907, 7.475], [1.915, 5.815, 8.837], [0.003, 5.819, 10.209], [3.855, -0.007, 0.701], [5.825, -0.029, 2.039], [5.821, 1.964, 3.434], [3.855, 1.939, 4.803], [3.883, -0.008, 6.141], [5.827, -0.0, 7.49], [5.843, 1.936, 8.84], [3.905, 1.94, 10.239], [3.902, 3.888, 0.702], [5.825, 3.908, 2.041], [5.822, 5.796, 3.432], [3.882, 5.818, 4.777], [3.875, 3.886, 6.141], [5.827, 3.879, 7.49], [5.843, 5.823, 8.838], [3.875, 5.819, 10.209]]}}, "second_layer": {"material": "Si", "cell": "four atoms", "unstrained_a_by_Vegards_law_A": 5.432, "mean_strain_in_plane_percent": 0.99, "strain_along_growth_axis_percent": -0.77, "mean_tensile_stress_in_plane_GPa": 1.8, "mean_bond_lengths_A": {"Si–Si": 2.362}, "band_gap_eV": {"HSE06": 0.964, "HSE06 with spin–orbit coupling": 0.961}, "HSE06_valleys_above_conduction_edge_eV": {"Δ": [0.16, 0.16, 0.0], "X": [0.31, 0.31, 0.16], "L": [1.12, 1.12, 1.12, 1.12], "Γ": [2.22]}, "r2SCAN_splitting_of_top_two_valence_bands_eV": 0.117, "structure_before_relaxing": {"cell_A": [[3.879, 0.0, 0.0], [0.0, 3.879, 0.0], [0.0, 0.0, 5.382]], "symbols": ["Si", "Si", "Si", "Si"], "positions_A": [[0.0, 0.0, 0.673], [1.94, 0.0, 2.018], [1.94, 1.94, 3.364], [0.0, 1.94, 4.709]]}, "structure_after_relaxing": {"cell_A": [[3.879, 0.0, 0.0], [0.0, 3.879, 0.0], [0.0, 0.0, 5.39]], "symbols": ["Si", "Si", "Si", "Si"], "positions_A": [[-0.0, 0.0, 0.674], [1.94, -0.0, 2.021], [1.94, 1.94, 3.369], [0.0, 1.94, 4.716]]}}, "superlattice_before_relaxing": {"cell_A": [[7.758, 0.0, 0.0], [0.0, 7.758, 0.0], [0.0, 0.0, 32.532]], "symbols": ["Si", "Si", "Si", "Si", "Si", "Si", "Ge", "Si", "Si", "Ge", "Si", "Si", "Si", "Si", "Si", "Si", "Si", "Ge", "Ge", "Si", "Si", "Si", "Si", "Ge", "Si", "Si", "Si", "Si", "Si", "Si", "Si", "Ge", "Si", "Si", "Si", "Si", "Si", "Ge", "Si", "Si", "Si", "Ge", "Ge", "Si", "Si", "Si", "Si", "Si", "Si", "Si", "Si", "Si", "Si", "Si", "Si", "Si", "Si", "Si", "Si", "Si", "Si", "Si", "Si", "Si", "Si", "Si", "Si", "Si", "Si", "Si", "Si", "Si", "Si", "Si", "Si", "Si", "Si", "Si", "Si", "Si", "Si", "Si", "Si", "Si", "Si", "Si", "Si", "Si", "Si", "Si", "Si", "Si", "Si", "Si", "Si", "Si"], "positions_A": [[0.023, 7.752, 0.662], [1.932, 7.758, 2.056], [1.936, 1.916, 3.433], [0.024, 1.939, 4.801], [7.755, 7.751, 6.13], [1.933, 7.731, 7.475], [1.914, 1.944, 8.838], [7.734, 1.94, 10.235], [7.735, 3.887, 0.662], [1.933, 3.879, 2.056], [1.936, 5.842, 3.432], [7.756, 5.818, 4.776], [0.005, 3.885, 6.13], [1.933, 3.907, 7.475], [1.915, 5.815, 8.837], [0.003, 5.819, 10.209], [3.855, 7.751, 0.701], [5.825, 7.729, 2.039], [5.821, 1.964, 3.434], [3.855, 1.939, 4.803], [3.883, 7.751, 6.141], [5.827, 7.758, 7.49], [5.843, 1.936, 8.84], [3.905, 1.94, 10.239], [3.902, 3.888, 0.702], [5.825, 3.908, 2.041], [5.822, 5.796, 3.432], [3.882, 5.818, 4.777], [3.875, 3.886, 6.141], [5.827, 3.879, 7.49], [5.843, 5.823, 8.838], [3.875, 5.819, 10.209], [0.023, 7.752, 11.569], [1.932, 7.758, 12.963], [1.936, 1.916, 14.341], [0.024, 1.939, 15.708], [7.735, 3.887, 11.57], [1.933, 3.879, 12.964], [1.936, 5.842, 14.34], [7.756, 5.818, 15.683], [3.855, 7.751, 11.609], [5.825, 7.729, 12.947], [5.821, 1.964, 14.342], [3.855, 1.939, 15.71], [3.902, 3.888, 11.609], [5.825, 3.908, 12.948], [5.822, 5.796, 14.34], [3.882, 5.818, 15.684], [0.0, 0.0, 17.035], [1.94, 0.0, 18.383], [1.94, 1.94, 19.73], [0.0, 1.94, 21.078], [0.0, 0.0, 22.425], [1.94, 0.0, 23.773], [1.94, 1.94, 25.12], [0.0, 1.94, 26.468], [0.0, 0.0, 27.815], [1.94, 0.0, 29.163], [1.94, 1.94, 30.51], [0.0, 1.94, 31.858], [0.0, 3.879, 17.035], [1.94, 3.879, 18.383], [1.94, 5.819, 19.73], [0.0, 5.819, 21.078], [0.0, 3.879, 22.425], [1.94, 3.879, 23.773], [1.94, 5.819, 25.12], [0.0, 5.819, 26.468], [0.0, 3.879, 27.815], [1.94, 3.879, 29.163], [1.94, 5.819, 30.51], [0.0, 5.819, 31.858], [3.879, 0.0, 17.035], [5.819, 0.0, 18.383], [5.819, 1.94, 19.73], [3.879, 1.94, 21.078], [3.879, 0.0, 22.425], [5.819, 0.0, 23.773], [5.819, 1.94, 25.12], [3.879, 1.94, 26.468], [3.879, 0.0, 27.815], [5.819, 0.0, 29.163], [5.819, 1.94, 30.51], [3.879, 1.94, 31.858], [3.879, 3.879, 17.035], [5.819, 3.879, 18.383], [5.819, 5.819, 19.73], [3.879, 5.819, 21.078], [3.879, 3.879, 22.425], [5.819, 3.879, 23.773], [5.819, 5.819, 25.12], [3.879, 5.819, 26.468], [3.879, 3.879, 27.815], [5.819, 3.879, 29.163], [5.819, 5.819, 30.51], [3.879, 5.819, 31.858]]}, "superlattice_after_relaxing": {"cell_A": [[7.758, 0.0, 0.0], [0.0, 7.758, 0.0], [0.0, 0.0, 32.532]], "symbols": ["Si", "Si", "Si", "Si", "Si", "Si", "Ge", "Si", "Si", "Ge", "Si", "Si", "Si", "Si", "Si", "Si", "Si", "Ge", "Ge", "Si", "Si", "Si", "Si", "Ge", "Si", "Si", "Si", "Si", "Si", "Si", "Si", "Ge", "Si", "Si", "Si", "Si", "Si", "Ge", "Si", "Si", "Si", "Ge", "Ge", "Si", "Si", "Si", "Si", "Si", "Si", "Si", "Si", "Si", "Si", "Si", "Si", "Si", "Si", "Si", "Si", "Si", "Si", "Si", "Si", "Si", "Si", "Si", "Si", "Si", "Si", "Si", "Si", "Si", "Si", "Si", "Si", "Si", "Si", "Si", "Si", "Si", "Si", "Si", "Si", "Si", "Si", "Si", "Si", "Si", "Si", "Si", "Si", "Si", "Si", "Si", "Si", "Si"], "positions_A": [[0.029, 7.756, 0.673], [1.942, 7.758, 2.056], [1.941, 1.916, 3.433], [0.025, 1.939, 4.795], [7.754, 7.75, 6.124], [1.932, 7.73, 7.469], [1.914, 1.944, 8.833], [7.733, 1.94, 10.232], [7.741, 3.884, 0.673], [1.942, 3.879, 2.056], [1.941, 5.842, 3.431], [7.754, 5.818, 4.767], [0.004, 3.886, 6.124], [1.932, 3.908, 7.469], [1.914, 5.815, 8.832], [0.003, 5.819, 10.204], [3.85, 7.755, 0.672], [5.817, 7.734, 2.029], [5.817, 1.965, 3.432], [3.855, 1.939, 4.805], [3.884, 7.75, 6.14], [5.828, 7.758, 7.486], [5.844, 1.936, 8.835], [3.906, 1.94, 10.236], [3.898, 3.884, 0.672], [5.817, 3.902, 2.03], [5.818, 5.795, 3.421], [3.884, 5.818, 4.776], [3.877, 3.887, 6.139], [5.828, 3.879, 7.486], [5.844, 5.822, 8.833], [3.876, 5.819, 10.205], [0.022, 7.751, 11.564], [1.93, 7.757, 12.96], [1.933, 1.916, 14.336], [0.025, 1.939, 15.71], [7.734, 3.887, 11.565], [1.931, 3.879, 12.96], [1.933, 5.842, 14.336], [7.762, 5.818, 15.692], [3.855, 7.75, 11.608], [5.827, 7.726, 12.946], [5.824, 1.965, 14.337], [3.854, 1.939, 15.699], [3.903, 3.889, 11.608], [5.828, 3.91, 12.947], [5.825, 5.795, 14.346], [3.876, 5.818, 15.68], [-0.0, -0.004, 17.045], [1.941, -0.005, 18.39], [1.94, 1.938, 19.734], [-0.001, 1.939, 21.08], [-0.001, 0.0, 22.429], [1.939, 0.0, 23.776], [1.939, 1.94, 25.123], [-0.0, 1.94, 26.471], [0.001, 0.001, 27.818], [1.94, 0.002, 29.168], [1.941, 1.945, 30.516], [0.001, 1.94, 31.864], [0.011, 3.882, 17.045], [1.941, 3.884, 18.398], [1.94, 5.82, 19.743], [-0.002, 5.819, 21.083], [-0.001, 3.879, 22.429], [1.939, 3.879, 23.776], [1.939, 5.818, 25.123], [-0.0, 5.819, 26.471], [-0.002, 3.879, 27.818], [1.94, 3.878, 29.16], [1.941, 5.814, 30.506], [0.006, 5.819, 31.857], [3.879, -0.004, 17.038], [5.817, -0.0, 18.388], [5.818, 1.941, 19.732], [3.88, 1.939, 21.082], [3.88, 0.0, 22.43], [5.819, 0.0, 23.777], [5.819, 1.939, 25.124], [3.88, 1.94, 26.47], [3.878, 0.001, 27.818], [5.819, 0.001, 29.163], [5.818, 1.935, 30.517], [3.879, 1.94, 31.865], [3.868, 3.882, 17.038], [5.817, 3.879, 18.379], [5.818, 5.817, 19.732], [3.881, 5.819, 21.084], [3.88, 3.879, 22.43], [5.819, 3.879, 23.777], [5.819, 5.819, 25.124], [3.879, 5.819, 26.471], [3.881, 3.879, 27.818], [5.818, 3.879, 29.172], [5.818, 5.824, 30.516], [3.873, 5.819, 31.857]]}, "run_times": ["r²SCAN+rVV10 relaxation of a strained layer in VASP, 2 runs (4 to 32 atoms): 111 to 953 s each on 16 vCPUs (AMD EPYC).", "r²SCAN and HSE06 levels of a strained layer in VASP, 2 runs (4 to 32 atoms): 34 to 538 s each on 16 vCPUs (AMD EPYC, Intel Xeon).", "r²SCAN levels of a strained layer, without and with spin–orbit coupling, in VASP, 2 runs (4 to 32 atoms): 35 to 426 s each on 16 vCPUs (AMD EPYC, Intel Xeon).", "r²SCAN relaxation of the superlattice in VASP (96 atoms): 181 s on 60 vCPUs (AMD EPYC)."]}